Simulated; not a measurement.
{"film": "amorphous In–Ga oxide (In:Ga = 1:5)", "defect": "one H in an oxygen vacancy", "method": "Plane-wave PAW DFT in VASP 6.6.1, with the potentials In_d, Ga_d_GW, Zn, O and H, at 450 eV, in a periodic amorphous cell of about 72 metal atoms, made self-consistent at the one k-point (¼, ¼, ¼). Each run begins with a rough one in PBEsol, which in a charged cell gives a BRMIX warning, as it starts from neutral atoms. Every run is a single point at a structure that r²SCAN relaxed in our DFT code, in a cell that a learned potential had quenched. A defect's structure is a minimum from a search about one site. It needn't be the lowest there, nor its charge the stable one. The cell has one defect for about 100 O, and a uniform background cancels any charge. Its O are matched to the perfect film's by the least movement, which also names any vacant site, and a distance from the defect is from the nearest of that site and its H. r²SCAN and LAK are meta-GGAs, and HSE06 is a screened hybrid. A shift is a core electron's binding energy, as XPS sees it, less its element's mean in the perfect cell. An initial-state shift has no hole, and is that of the depth of r²SCAN's 1s level, for the metals too. A shift with the hole comes from the cost in total energy of taking an electron from one atom's O 1s, In 3d, Ga 2p or Zn 2p shell and out of the cell, while the valence electrons relax, without spin, and the atoms and the other core electrons are held. That cost less the 1s level's depth is set against its mean over eight O, or two atoms of that metal, drawn at random from the perfect cell, and the difference is added to the initial-state shift. A defect's cell is aligned with the perfect one on the levels of the half of the atoms that lie furthest from the defect. The atoms described are any hydroxyl's O, the nearest metal to any H on metal and, where electrons are trapped, the nearby metal or pair of metals whose spheres gain most s electrons in r²SCAN. Beside an H, those must also match the metals that hold the electrons in our DFT code. If that leaves no O or no metal, the most changed one is added, which is that within 4 Å whose 1s level the defect moves most, up or down. In, Ga and Zn count as bonded to O within 2.65, 2.35 and 2.5 Å, and to H within 2.45, 2.2 and 2.25, and H to O within 1.3.", "film's_making": "The film is modelled by 8 cubic, periodic and stoichiometric cells of 180 atoms, with no surface and no hydrogen of their own. A learned potential cooled each from a melt, at 10 K/ps from 1,900 to 700 K, at no pressure. r²SCAN relaxed the cells to zero pressure, though a cube keeps a shear stress of about 1 GPa, and aged them: it put a vacancy (neutral, and +2) or a proton at each O, or a hydride beside each metal atom, relaxed, undid that and relaxed again, and kept any form that was over 0.04 eV lower with no O–O or metal–metal bond. A wider search can still find lower ones. A sputtered or ALD film isn't made so, and its structure may differ.", "known_errors": "An initial-state shift can have the wrong sign beside a defect: in our first 450 or so defects, r²SCAN's hole added 0.4 to 1.0 eV at a hydroxyl, and took 0.3 to 1.0 eV from a metal with trapped electrons, 0.2 ± 0.1 from a hydride's metal and 0.1 ± 0.2 from an O beside a vacancy. Beside a charged defect that was alone, with no free carriers, the shifts would be roughly 0.2 eV higher for each positive charge and lower for each negative one, which can be 100% of them, and that isn't added. The few drawn atoms leave the zero of the shifts with a hole unsure by about 0.04 eV, or 8% of a shift of 0.5 eV. In five defects' cells, a cutoff of 600 eV or four k-points moved r²SCAN's shifts by at most 0.01 eV, or 2% of their mean size. Between gases, such shifts were within about 5% of those of PySCF with all electrons, though each metal had only two or three gases. No larger cell was tried, and no second code has repeated a film.", "lab_check": "Against hydroxyls' measured O 1s shifts in eight crystalline hydroxides and oxyhydroxides, r²SCAN's were 14% (0.16 eV) off on average, mostly too small, which passes our bar of 25%. LAK's and HSE06's were 12% off. In amorphous InGaZnO₄, ZnGa₂O₄ and ZnAl₂O₄, seven separations of O 1s from a metal's line, less the same in that metal's own oxide, were 92% (0.23 eV) off in r²SCAN, which misses that bar, though the sources themselves scatter by 0.1 to 0.3 eV. The shifts of metal–metal bonds in GaSe and InSe had the right sign and were 33% too small, but are too few for a test. No shift at a vacancy or a hydride was checked.", "series": "XPS shifts: single H atoms in oxygen vacancies in amorphous In–Ga oxide (In:Ga = 1:5)", "cell": {"name": "cell 3, site 95", "atoms_with_no_defect": "In12 Ga60 O108", "side_Å": 13.06, "film's_density_g/cm³": 5.5}, "charge": "+1", "hydrogen_is": "H on metal", "metals_about_the_vacant_site_in_the_perfect_film": "Ga3", "atoms_within_4_Å_of_the_defect_or_described_below,_by_their_numbers_in_this_cell,_xyz_in_Å": "the vacant site: -3.40 -2.25 -0.21; H 179: 0.00 0.00 0.00; Ga 30: 0.51 -1.44 0.47; O 146: -4.89 -3.04 -1.16; Ga 39: -1.59 -0.17 -1.11; Ga 31: -4.73 -1.20 -1.59; O 86: -1.19 -1.89 -0.55; O 120: 0.74 2.25 -0.08; O 79: -2.15 0.98 0.29; Ga 47: 1.55 1.29 1.28; O 114: 2.13 -0.41 1.04; O 127: -4.78 -0.25 0.04; Ga 22: -1.41 -3.56 -1.22; O 147: -0.84 1.04 -2.30; O 128: -3.13 -0.53 -2.31; Ga 20: -1.02 2.45 0.82; O 161: 0.03 1.66 2.28; Ga 54: 0.68 2.06 -1.91; O 99: -1.70 -4.57 0.27; O 173: 1.77 -2.27 -0.67; O 124: -2.53 -3.68 -2.65; Ga 49: -4.23 -4.23 -2.47; O 126: -2.91 -3.81 2.45; O 104: 0.06 -2.45 1.96; Ga 55: -5.53 -0.83 1.60; Ga 61: -6.23 -3.74 0.02; O 143: -6.30 -2.51 1.36; O 139: 0.90 -1.12 -3.12; O 115: -4.34 -1.13 2.96; Ga 68: -1.15 -3.88 1.91; Ga 23: 3.32 -1.12 -0.24; In 5: -3.52 -5.55 1.02; O 76: 2.34 1.48 -2.37; Ga 12: -3.89 1.45 -0.11; O 92: -5.49 -5.34 0.52; O 111: -6.36 -1.02 -2.42; Ga 29: -3.73 -2.79 3.70; O 167: -1.46 3.64 -0.56; Ga 58: 2.53 -0.21 -3.09", "atoms": [{"line": "O 1s of atom 114", "is": "the most changed O within 4 Å", "neighbours_(and_how_many_O_each_metal_has)": "Ga at 1.81 Å (4 O), Ga at 1.89 Å (5 O), Ga at 2.00 Å (4 O)", "from_the_defect_Å": 2.4, "in_the_perfect_film": "Ga at 1.83 Å (4 O), Ga at 1.85 Å (4 O), Ga at 1.95 Å (5 O)", "moved_from_there_Å": 0.45, "initial-state_shift_in_r²SCAN_eV": -0.19, "of_which_the_change_from_the_perfect_film_eV": -0.91, "shift_with_the_hole_eV": {"r²SCAN": -0.23, "LAK": -0.22, "HSE06": -0.23}}, {"line": "Ga 2p of atom 30", "is": "the nearest metal to an H on metal", "neighbours": "O at 1.85, 1.89, 2.00 and 2.04 Å; H at 1.60 Å; nearest metal Ga at 2.92 Å", "from_the_defect_Å": 1.6, "in_the_perfect_film": "O at 1.82, 1.84, 1.85 and 1.87 Å; nearest metal Ga at 2.88 Å", "moved_from_there_Å": 0.35, "initial-state_shift_in_r²SCAN_eV": -0.17, "of_which_the_change_from_the_perfect_film_eV": -0.65, "shift_with_the_hole_eV": {"r²SCAN": -0.25, "LAK": -0.27, "HSE06": -0.27}}], "other_atoms_within_4_Å": {"columns": "the atom (and its neighbours), its distance from the defect in Å, its initial-state shift in r²SCAN, and the change in that from the perfect film, in eV", "rows": ["O 146 (Ga3) 1.94 1.02 0.66", "Ga 39 (4 O and 1 H, was 4 O) 1.94 0.28 -0.11", "Ga 31 (4 O, was 5 O) 2.19 0.76 0.34", "O 86 (Ga3) 2.26 0.11 -0.60", "O 120 (Ga3) 2.37 -0.09 -0.14", "O 79 (Ga3) 2.38 0.14 -0.19", "Ga 47 (4 O) 2.39 -0.19 -0.27", "O 127 (Ga3) 2.44 1.08 0.77", "Ga 22 (4 O, was 5 O) 2.59 0.07 -0.03", "O 147 (InGa2) 2.66 0.15 -0.02", "O 128 (Ga3) 2.73 0.69 0.10", "Ga 20 (5 O) 2.77 -0.04 -0.08", "O 161 (InGa2) 2.82 0.11 -0.13", "Ga 54 (4 O) 2.89 0.00 -0.01", "O 99 (InGa2) 2.92 0.33 0.14", "O 173 (Ga3, was InGa3) 2.95 -0.08 -0.49", "O 124 (Ga3) 2.96 0.26 0.15", "Ga 49 (4 O) 3.12 0.24 0.21", "O 126 (InGa2) 3.12 0.18 -0.07", "O 104 (Ga3) 3.14 0.17 -0.38", "Ga 55 (4 O) 3.14 0.96 0.41", "Ga 61 (4 O) 3.21 0.23 -0.01", "O 143 (Ga3) 3.31 0.86 -0.08", "O 139 (Ga3) 3.43 0.07 0.13", "O 115 (Ga3) 3.49 0.57 -0.06", "Ga 68 (4 O) 3.49 -0.17 -0.14", "Ga 23 (5 O) 3.51 -0.22 -0.35", "In 5 (5 O) 3.52 0.34 -0.18", "O 76 (Ga3) 3.64 0.54 0.02", "Ga 12 (4 O) 3.73 -0.06 0.06", "O 92 (In2Ga) 3.80 -0.12 -0.11", "O 111 (InGa2) 3.90 0.34 0.42", "Ga 29 (4 O) 3.96 0.22 0.07", "O 167 (InGa2) 3.96 -0.40 -0.01", "Ga 58 (4 O) 4.00 -0.01 0.02"]}, "initial-state_shifts_in_r²SCAN_of_the_cell's_107_O": {"mean_change_from_the_perfect_film_of_the_21_within_4_Å_eV": -0.04, "greatest_eV": {"here": 1.1, "at_the_same_sites_in_the_perfect_film": 0.94}, "number_over_+0.8_eV": {"here": 5, "at_the_same_sites_in_the_perfect_film": 2}}, "rough_addition_to_the_shifts_beside_the_defect_if_it_were_alone,_with_no_background_or_free_carriers,_as_a_point_charge_in_the_film's_calculated_static_permittivity_eV": 0.22, "mean_seconds_for_one_hole_on_16_vCPUs,_with_the_last_two_starting_from_r²SCAN's_orbitals": {"the start in PBEsol": 290, "r²SCAN": 377, "LAK": 490, "HSE06": 2576}, "run_times": ["r²SCAN ground state, with core levels and field gradients, in VASP, 2 runs (180 atoms): 601 to 642 s each on 16 vCPUs (AMD EPYC, Intel Xeon).", "single points with a core hole in r²SCAN, then LAK, then HSE06, in VASP, 2 runs (180 atoms): 3,461 to 4,007 s each on 16 vCPUs (AMD EPYC, Intel Xeon).", "LAK ground state, with core levels and field gradients, in VASP (180 atoms): 737 s on 16 vCPUs (Intel Xeon).", "HSE06 ground state, with core levels and field gradients, in VASP (180 atoms): 2,704 s on 16 vCPUs (Intel Xeon)."]}